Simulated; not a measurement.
{"property": "migration barrier of a dopant or an impurity", "host": "InP", "host_structure": "zinc-blende", "guest": "Ca", "defect": "interstitial Ca", "charge": 2, "unpaired_electrons": 0, "choice_of_charge": "Only this charge was tried. It needn't be the stable one at a given Fermi level.", "definition": "The highest point of the lowest path that was found on which the guest can travel without end in at least one direction, counted from the defect's lowest form (a form is a relaxed local minimum), at a fixed charge and spin. As for diffusion in equilibrium, the path needn't pass through that form, though a guest that starts there has to get out of it first. The guest may take a host atom's site while that atom stays beside it (within 3.3 Å for the lowest form, unless the path has a lower one, and about 4.7 Å on the way, or 0.3 Å more in the larger cell). It leaves out the energy to form the defect, and any trapping at others.", "method": "Plane-wave PAW DFT in our DFT code, on the host's r²SCAN lattice, with the supercell fixed and all atoms free. Forms were relaxed from many starts and joined by climbing-image elastic bands, in r²SCAN at 420 eV, in 64 sites with 2×2×2 k-points. The search then went on from its low forms and hops in 216 sites with one mean-value k-point. In all it took 43 relaxations and 10 bands in r²SCAN. r²SCAN's barrier is from single points on the deciding structures, at 520 eV with 2×2×2 k-points. HSE06's adds to each of those the change from r²SCAN to HSE06 in the 64-site cell, where both relaxed the forms and the bands. HSE06 had no search of its own. The barrier has no spin polarisation. Single points at 420 eV, with the searches' k-points, then tested the lowest form and the highest saddle against r²SCAN's triplet and, if that lay under 2.5 eV above, against a start with opposite spins. Warnings about magnetism can come from those. A charged cell has a uniform background, and no correction, which would nearly cancel in a barrier. There is no zero-point, thermal, spin–orbit or added dispersion term.", "known_errors": "Against measured barriers of interstitials, r²SCAN missed 13 in covalent semiconductors, mostly silicon, by 0.11 eV on average (at worst 0.75 too low); 5 of H, Li and He in TiO₂, SnO₂ and In₂O₃ by 0.42 eV on average (at worst 1.15 too low); and 10 loosely measured ones, most in nitrides, by 0.43 eV on average (at worst 1.15 too low). HSE06 did about as well. None was of a halogen or in HfO₂, ZrO₂ or Al₂O₃, and a measured barrier can include trapping or be along a harder direction. The search can miss a lower form or path. A second one, with other random starts and twice the effort, moved 3 of 97 barriers by over 0.1 eV. VASP, on the same structures, came within 0.02 eV of 18 r²SCAN barriers of closed-shell defects in hosts with a gap, on average, and 0.11 at worst.", "migration_barrier_eV": {"r2SCAN": 1.35, "HSE06": 1.38}, "r2SCAN_barrier_is_for_travel": "in all three dimensions", "directions": {"about": "These are r²SCAN's as relaxed, and those by extent count from form A. Directions and planes are in the conventional cell, and stand for their equivalents, which together may span more dimensions than one path does. All but the lowest had a lighter search, and so are upper bounds.", "r2SCAN_barriers_by_extent_of_travel_eV": {"in all three dimensions": 1.35}}, "path": {"about": "Structures and energies here are r²SCAN's as relaxed, before the final single points, and energies count from form A. A letter stands for all of a form's copies by symmetry, and a hop may be taken either way. Up to five of the lowest forms are listed, with those on the path. Other atoms than those named may lie well off their sites.", "forms": {"A": {"r2SCAN_energy_eV": 0.0, "is": "Ca between the sites. Nearest to the guest are 4 P at 2.64 Å and 6 In at 3.15 Å."}, "B": {"r2SCAN_energy_eV": 0.12, "is": "Ca between the sites. Nearest to the guest are 6 P at 2.91 to 2.93 Å and 4 In at 2.91 Å."}}, "hops": [{"hop": 1, "between": ["A", "B"], "largest_moves": "Ca by 2.5 Å", "r2SCAN_energies_along_it_eV": [0.0, 0.16, 0.87, 1.35, 0.87, 0.33, 0.12], "is_the_highest": true}], "a_sequence_of_hops_that_repeats": [1, 1], "at_the_highest_saddle": "Nearest to the guest are 3 P at 2.60 to 2.61 Å and 3 In at 2.90 Å."}, "r2SCAN_as_relaxed_by_sites_in_the_supercell_eV": {"64": 1.38, "216": 1.35, "64, for the larger cell's form and saddle": 1.38}, "structures": {"about": "The cells are the host's r²SCAN ones. The atoms are those within 4.5 Å of the guest, in Å from it, as r²SCAN relaxed them. The saddle needn't lie beside the lowest form.", "space_group": "F-43m (216)", "conventional_cell_ang": [[5.907, 0.0, 0.0], [0.0, 5.907, 0.0], [0.0, 0.0, 5.907]], "supercell_ang": [[0.0, -17.722, 0.0], [-17.722, 0.0, 0.0], [0.0, 0.0, -17.722]], "lowest_form": ["Ca 0.00 0.00 0.00", "P 1.52 -1.52 -1.52", "P -1.52 -1.52 1.52", "P 1.52 1.52 1.52", "P -1.52 1.52 -1.52", "In 0.00 0.00 -3.15", "In -3.15 0.00 0.00", "In 0.00 3.15 0.00", "In 0.00 -3.15 0.00", "In 3.15 0.00 0.00", "In 0.00 0.00 3.15"], "highest_saddle": ["Ca 0.00 0.00 0.00", "P -0.84 -0.84 2.32", "P 2.32 -0.84 -0.84", "P -0.84 2.32 -0.84", "In -2.61 0.88 0.88", "In 0.88 0.88 -2.61", "In 0.88 -2.61 0.88", "P 2.13 2.13 2.13", "In -2.21 -2.21 -2.21", "In 0.70 3.72 0.70", "In 0.70 0.70 3.72", "In 3.72 0.70 0.70", "P -0.73 -3.72 -0.73", "P -0.73 -0.73 -3.72", "P -3.72 -0.73 -0.73"]}, "warnings_in_any_run_including_those_set_aside": {"cutoff_below_recommended": "The cutoff of 420 eV is below the recommended 500 eV.", "neb_end_point": "The last end point is at least 0.134 eV higher than another geometry on the same side of the energy maximum, so the barrier from this end point is underestimated.", "lost_moment": "An atom or the cell lost its initial magnetic moment."}, "run_times": ["a first look at one charge, with several r²SCAN relaxations side by side, in our DFT code (65 atoms): 521 s on 16 vCPUs (AMD EPYC).", "a stretch of the search, which is many r²SCAN relaxations and elastic bands, in our DFT code (65 atoms): 2,559 s on 16 vCPUs (AMD EPYC).", "r²SCAN single point, in our DFT code, 2 runs (65 atoms): 49 to 50 s each on 16 vCPUs (AMD EPYC).", "a stretch of the search, which is many r²SCAN relaxations and elastic bands, in our DFT code (217 atoms): 1,161 s on 32 vCPUs (AMD EPYC).", "r²SCAN single point, at the higher cutoff and on the finer mesh, in our DFT code, 3 runs (217 atoms): 366 to 478 s each on 16 vCPUs (AMD EPYC).", "relaxations in r²SCAN and then in HSE06, in our DFT code, 2 runs (65 atoms): 208 to 230 s each on 16 vCPUs (AMD EPYC).", "elastic bands in r²SCAN and then in HSE06, with their ends' relaxations, in our DFT code (65 atoms): 784 s on 16 vCPUs (AMD EPYC).", "HSE06 single point, in our DFT code (65 atoms): 186 s on 16 vCPUs (AMD EPYC).", "r²SCAN single points that test a closed shell against spin-polarised states, in our DFT code (217 atoms): 394 s on 32 vCPUs (AMD EPYC).", "r²SCAN and HSE06 single points that test a closed shell against spin-polarised states, in our DFT code, 2 runs (65 atoms): 1,231 to 1,310 s each on 16 vCPUs (AMD EPYC)."]}